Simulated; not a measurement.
{"material": "amorphous SiO₂/largely crystalline HfO₂ with an oxide layer of 50% Mo and 50% Pm", "family": "dipole layers between amorphous silica and largely crystalline hafnia", "design": {"dopant": "Mo", "codopant": "Pm", "share": 50}, "added_cations_1e14_per_cm2": {"Mo": 3.63, "Pm": 3.63}, "method": "Learned potentials made this structure. NEP89 quenched the two films, and PET-MAD relaxed them, and then, with every mass set to 25 u, melted the middle of the stack at 5000 K, held it at 3200 K for 4.5 ps, cooled it to 1400 K in 9 ps and then to 100 K, and relaxed it. r²SCAN in our DFT code at 500 eV (PAW, Γ point, dipole correction) then relaxed it for up to 12 steps, towards 0.12 eV/Å. Atoms tagged 0 stayed where the potentials put them, and those tagged 2 moved as one body. The undoped stacks' and crystalline oxides' values were calculated beforehand in our DFT code, with the same PAW files. A threshold shift is the vacuum step of a blank, which is the same stack with a layer of HfO₂, less this stack's. The learned potential is poor for open 4f shells, so it melted La in place of Pm, and only the DFT relaxation tells the two apart. There Pm is trivalent, with its 4f electrons held in the core, so their levels are left out of the gap.", "check_against_measurements": {"summary": "This method missed its check against measured shifts twice. At first, against the stack with no layer, only three of La, Al, Y, Mg and Sc had the right sign, where four were asked. The blank was brought in after that, and Ti, Ta, Sr and three lanthanides were tried, the last with Y standing in for them in the melt. Differences between layers were then 0.32 V off (root mean square), where 0.25 was allowed and predicting no change gives 0.44. Against the blank, ten of the 11 shifts were too negative, and two of the three measured as positive weren't reproduced. The most negative shift was about twice the largest reported for it, and for the four new elements with negative measured shifts, differences were no better than predicting none. So the check supports a large change's direction, and not its size. Most measured doses are unknown, and two values are inferred from abstracts. The other elements, and the gap, thickness and energy, are unchecked.", "properties": {"threshold shift": {"bar": "missed, with differences between layers 0.32 V off, where 0.25 was allowed and predicting no change gives 0.44, and two of three measured positive shifts not reproduced", "least_change_taken_as_resolved": "0.75 V"}}}, "limits": "There is no silicon channel, gate metal or fixed charge, and the layer was put at the interface by hand. The potentials have no explicit long-range electrostatics. PET-MAD's energies favour large dipoles more than r²SCAN's do, so it probably exaggerates differences between layers. The slab's free faces can set its gap. The melt's height is fixed by an assumed volume for each oxide, which the added thickness mostly repeats.", "caution": "Some of these results are doubtful; see the notes after them.", "zero_of_the_shifts": "The blank only adds HfO₂ to HfO₂, which should shift nothing, yet its vacuum step lies 0.26 ± 0.05 V from that of the stack with no layer, for an unknown cause. So the zero of these shifts is unsure by about that much, and those from the blank were mostly more negative than the measured ones.", "cells": 124, "threshold_shift_V": {"mean": -0.366, "standard_error": 0.074}, "added_thickness_angstrom": {"mean": 3.534, "standard_error": 0.024}, "slab_gap_r2SCAN_plus_HSE06_opening_eV": {"mean": 3.43, "standard_error": 0.068}, "energy_per_cation_from_crystalline_oxide_eV": {"mean": -0.375, "standard_error": 0.035}, "single_cells_shifts_V": [-1.33, -0.25, 0.28, -0.26, -1.44, 1.16, -0.63, -0.48, -0.66, -0.04, -1.02, 0.49, 0.29, -0.83, -0.54, -0.45, -2.41, -0.54, 0.01, 0.76, -0.64, -0.09, 0.24, -1.2, -0.23, -0.29, -0.26, -1.2, -0.29, -1.91, -0.66, -0.32, -2.73, -0.93, 1.66, -0.55, -0.46, -0.28, -1.02, -0.65, -1.59, 0.3, -1.39, -1.15, -0.33, 0.17, -0.15, -0.51, -1.82, -0.04, -0.55, -1.85, 0.97, 0.21, -0.48, 0.05, -0.09, -0.1, 0.37, -0.63, -0.73, -0.0, -0.33, 0.84, 0.51, 0.07, -1.48, -0.6, -0.3, 1.68, 0.83, 0.12, 0.49, -1.4, -0.78, -0.83, 0.73, -0.97, -0.46, 1.04, 0.43, 1.22, -0.72, 0.32, 0.89, -2.03, 0.93, -0.02, 0.63, 0.38, 0.61, 0.2, -0.18, -0.99, 0.08, -0.96, -1.43, -1.94, -1.09, -1.01, -0.73, -0.71, -0.07, -0.74, 0.14, -0.82, -1.06, -0.91, -0.75, -0.01, 0.62, -1.0, -0.85, -1.75, 0.17, -0.07, 0.56, -0.44, 0.61, -0.88, 0.08, -1.53, 0.2, -0.96], "report": "Means over 124 cells, each ± its standard error. Learned potentials melted, quenched and relaxed them, and r²SCAN relaxed their middles further.\nLeft out: 2 because the gap was under 0.2 eV; 2 because an atom of the melt reached an outer face.\nThreshold shift from the blank: −0.37 ± 0.07 V. Single cells scatter by 0.82 V, with quartiles of −0.89, −0.33 and +0.18 V.\nThat is a dipole of −0.13 ± 0.03 D for each added cation, counted positive where the hafnia's side is positive.\nFrom the stack with no layer, the shift would be −0.10 ± 0.08 V. The check against measurements didn't settle which zero is better.\nFormal ionic charges on the same atoms, with no electronic screening, would give −0.16 ± 0.39 V from the blank.\nIn 4 of the cells, HSE06 at fixed atoms moves the shift by −0.02 ± 0.01 V. That isn't included.\nNo measured shift was compared for Mo.\nNo measured shift was compared for Pm.\nMo: effective coordination number 4.1, with Mo–O bonds of 1.79 Å. Of its oxygens, 13% also bind Si and 41% Hf. Its depths have a standard deviation of 1.4 Å.\nPm: effective coordination number 5.5, with Pm–O bonds of 2.37 Å. Of its oxygens, 29% also bind Si and 47% Hf. Its depths have a standard deviation of 2.2 Å.\nAgainst the stack with no layer, Si–O–Si bridges change by +0.1 ± 0.2 a cell, and oxygens on just one Si by −0.1 ± 0.4. Against the blank, whose HfO₂ itself opens about two bridges, they change by +2.2 ± 0.2 and −4.3 ± 0.4.\nThickness added to the stack with no layer: +3.53 ± 0.02 Å. The melt was held 3.53 Å taller, by an assumed 48.7 Å³ for each added cation with its oxygen, so this thickness mostly repeats an input.\nGap of the whole slab: 3.43 ± 0.07 eV, against 5.09 in the blank. It is r²SCAN's mean of 2.35 eV, plus the 1.08 eV that HSE06 adds in 4 of the cells.\nIn r²SCAN the highest filled state lies 95% on O, with 35% in the two unmelted outer layers. In r²SCAN the lowest empty state lies 57% on Mo, 39% on O, with 0% in the two unmelted outer layers. A state's shares are as our DFT code divides it among the atoms, and another division would give other shares.\nEnergy to take in a cation from MoO₃ (space group 52, relaxed in r²SCAN in VASP) and Pm₂O₃ (space group 206, relaxed in r²SCAN in VASP): −0.37 ± 0.03 eV. It includes what the fast quench leaves in the glass.\nThe learned potential is poor for open 4f shells, so it melted La in place of Pm, and only the DFT relaxation tells the two apart. There Pm is trivalent, with its 4f electrons held in the core, so their levels are left out of the gap.\nr²SCAN's root mean square force on the melted atoms was 0.34 eV/Å before it relaxed them. The largest force left in a cell has a median of 0.11 eV/Å, and is at most 2.31.", "notes_on_the_results": {"known_limit": "Where our DFT code holds a lanthanide's 4f shell in the core, it uses pslibrary's PAW files with an added f projector. That projector was set by agreement with VASP, so a repeat in VASP isn't wholly independent. "}, "run_times": ["melt and quench of 2 cells with the learned potential PET-MAD, 64 runs (170 atoms): 2,472 to 7,018 s each on 4 vCPUs (AMD EPYC, Intel Xeon).", "r²SCAN relaxation in our DFT code, 126 runs (170 atoms): 130 to 1,284 s each on 16 vCPUs (AMD EPYC, Intel Xeon).", "HSE06 single point in our DFT code, 4 runs (170 atoms): 498 to 1,972 s each on 16 vCPUs (AMD EPYC, Intel Xeon)."]}